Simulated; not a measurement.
{"formula": "CaWO4", "space_group": "I4_1/a", "property": "point defect", "of": {"defect": "interstitial W"}, "method": {"name": "r²SCAN supercell at one k-point, searched from several starting structures in PBEsol, relaxed in VASP, given its energies by single points in our DFT code, corrected for its size, and set against HSE06's band edges", "program": "VASP 6.6.1 for the supercells' structures, with our DFT code for their energies, our DFT code for the band edges and the permittivity, and pydefect 0.10.1 for the correction", "known_error": "This sort of defect wasn't checked systematically, but donors' levels deeper than 0.1 eV were 0.4 eV from measured ones on average, and anion vacancies' 0.6 eV; formation energies were 0.5 eV off for Schottky and Frenkel pairs, nearly all in halides, and a like calculation of neutral oxygen vacancies was 0.8 eV off. All those tests but the oxygen vacancies' had VASP's energies for the supercells, and not our DFT code's. The cells weren't relaxed again in our DFT code, which would usually change the energies only slightly. A capture's relaxation and emission peak are more sensitive to that."}, "notes": ["Charges from +6 to 0 were calculated, in a supercell of 60 atoms whose images lie 10.0 Å apart. There, at one mean-value k-point, away from Γ, VASP relaxed 18 defect structures with PBEsol, and then, with r²SCAN, the best at each charge that the defect held. A relaxation stops, often at its first step in the second functional, once it is predicted to gain under 4 meV more in the first or 8 meV in the second, and that gain is counted. One that runs out of steps may have up to 50 meV left. The size correction (after Kumagai and Oba) uses a static permittivity of 9.3 to 10.9 by axis.", "The remaining notes are on the crystal's structure and ground state.", "In a wide-gap oxide of Ti, V, Nb, Ta, Mo or W, the gap in r²SCAN is typically 0 to 15% below the measured edge of absorption, by our tests."], "caution": "Some of these results are doubtful; see the notes after them.", "structure": {"origin_choice": 2, "cell": {"a": 5.243, "c": 11.342}, "sites": [["Ca", "4a", 0, 0.25, 0.125], ["W", "4b", 0, 0.25, 0.625], ["O", "16f", 0.1533, 0.0086, 0.711]], "relaxed_in": "r²SCAN", "starting_structure": "a measured one from the Crystallography Open Database"}, "values": {"host_band_gap_eV": 5.69, "stable_charges": [4, 3, 2, 1, 0], "further_charges_may_be_stable": true, "transition_levels": [{"charges": "+4/+3", "above_valence_band_eV": 2.16, "below_conduction_band_eV": 3.52}, {"charges": "+3/+2", "above_valence_band_eV": 2.44, "below_conduction_band_eV": 3.25}, {"charges": "+2/+1", "above_valence_band_eV": 3.53, "below_conduction_band_eV": 2.15}, {"charges": "+1/0", "above_valence_band_eV": 4.01, "below_conduction_band_eV": 1.68}], "formation_energy_with_fermi_level_at_valence_band_top_eV": {"+4": -7.49, "+3": -5.33, "+2": -2.89, "+1": 0.65, "0": 4.66}, "formation_energy_with_fermi_level_in_mid_gap_eV": 2.8, "growth_for_these_energies": {"favours_the_defect": "most", "chemical_potentials_from_elements_at_0_K_eV": {"W": 0.0}, "in_equilibrium_with": ["elemental W"]}, "opposite_growth": {"chemical_potentials_from_elements_at_0_K_eV": {"W": -7.29}, "in_equilibrium_with": ["O₂ gas at 1000 K and 1 bar", "solid Ca₃WO₆ from the Materials Project"], "adds_to_formation_energy_eV": 7.29}, "unpaired_electrons": {"+4": 0, "+3": 1, "+2": 0, "+1": 1, "0": 0}, "capture_of_a_carrier": {"charge_before": 3, "captures": "electron", "zero_phonon_line_eV": 3.25, "relaxation_energy_eV": 0.97, "mean_phonon_energy_meV": 47, "huang_rhys_factor": 20.8, "classical_barrier_to_nonradiative_capture_eV": 1.35, "emission_peak_if_radiative_eV": 2.28, "emission_width_at_300_K_eV": 0.59}}, "ground_state": {"method": "r²SCAN", "program": "our DFT code", "energy_above_hull_meV_per_atom": 0, "magnetic_order": "none"}, "notes_on_the_results": {"notes": ["Aligned by the mean electrostatic potential, HSE06's valence-band top lies 0.70 eV below r²SCAN's, and its conduction-band bottom 0.45 eV above r²SCAN's, whose gap is 4.53 eV with the supercell's settings. These values leave out spin–orbit coupling, which narrows the ground state's gap by 0.04 eV. Unless it is said below, a deep level stays put while those edges move, so its depth changes by that edge's shift.", "The formation energies and levels are from single points in our DFT code with r²SCAN, at the same k-point, on the structures that VASP relaxed: the perfect cell's and the defect's at charges of +6, +5, +4, +3, +2, +1 and 0. The elements' energies are our DFT code's too, as the chemical potentials are. The structures, the spins, the orbitals that decide which states count and the relaxation that follows a capture are VASP's. So are r²SCAN's own gap and band edges above, and the energy by which the perfect crystal traps a carrier, which therefore compares only roughly with the energies here.", "At a charge of +4, it has 6 O at 1.95 to 2.04 Å. At a charge of +3, with one unpaired electron and 61% of the atoms' spin on one W, it has 6 O at 1.95 to 2.11 Å. At a charge of +2, it has 6 O at 1.94 to 2.21 Å. At a charge of +6, it has 6 O at 1.85 to 1.96 Å, and 6 O atoms have moved 0.6 to 0.7 Å off their sites. At a charge of +1, with one unpaired electron and 60% of the atoms' spin on one W, it has 6 O at 2.03 to 2.16 Å.", "At a charge of +3 the defect can capture an electron from the conduction-band bottom, which frees 3.25 eV. The atoms then move, by 4.4 amu^½ Å in mass-weighted distance, and give 0.97 eV to phonons, so the emission peaks at 2.28 eV. Of that relaxation, 0.32 eV is the correction for the cell's size, mostly for the ions' polarisation beyond it. The motion and its forces are only those within the cell. By the forces that set off that motion, the phonons' mean energy is 47 meV, and so the Huang–Rhys factor is 21. That makes the band 0.50 eV wide at half its height in the cold, and 0.59 eV at 300 K. The two states' parabolas cross 1.3 eV up, which is the classical barrier to capture without light. Any error in HSE06's gap passes into these energies. Stiff modes rule the phonons' mean energy, so the Huang–Rhys factor is a lower bound. The electron is taken from its band's edge, though by this method it first traps itself in this crystal, by 0.82 eV, which would lower the zero-phonon line by as much. In our tests in GaN, this method's emission peaks were 0.15 to 0.9 eV too low.", "Where W has a partly filled d or f shell, its levels are less sure, since r²SCAN misplaces such a shell. No run was made at a negative charge, since the search stops where PBEsol shows no level of the defect's own for more electrons, so such a state isn't ruled out. At a charge of +6 the correction for the cell's size is 7.8 eV. It takes the charge as a point, and hasn't been tested here at so high a charge, so what rests on that state is less sure than usual.", "At a charge of +6, but for the move of the valence-band top to HSE06's, holes are bound hardly more deeply than in the perfect crystal, if at all, and may lie on the host. So that charge isn't counted. Whether a charge more positive than +4 is stable isn't known, since that turns on an energy that this method can't give.", "These numbers aren't settled, and are only for information. With the Fermi level at the valence-band top, the formation energy came out at −9.62 eV at a charge of +6 and −8.26 eV at +5. Counted from the valence-band top, the runs put the level (+6/+4) at 1.06 eV.", "O₂ is taken as no richer than at 1000 K and 1 bar, and all else is at 0 K. With the Fermi level less than 1.87 eV above the valence-band top its energy is below zero, so it would form until it had pushed the Fermi level back.", "The size correction reaches 3.7 eV, so the energy at a charge of +4 and +3 is less sure. Its structure at a charge of 0 isn't described here, and may differ by bonds that are broken or made. Each charge's spin was chosen in PBEsol, at a k-point that splits degenerate levels, so a higher one may be the true one. Only its likeliest places were calculated, so a lower one may have been missed. Only the nearest neighbours are listed, so longer bonds may be left out. In such a compound of W, HSE06's gap may be too wide as well as too narrow, and the levels' depths err with it. The edges' error also passes into the formation energies of charged states, and of those with a shallow or localised carrier.", "The remaining notes are on the crystal's structure and ground state.", "An estimate puts this formula's other structure higher. It rests on a stored DFT result in our DFT code's r²SCAN+rVV10, shifted by a fit to the scale of our DFT code's r²SCAN. Only the shift depends on a structure that a learned potential relaxed."]}, "run_times": {"this_property": ["Our DFT code, r²SCAN single point, 9 runs: from 6 s (12 atoms, 75 k-points) to 76 s (61 atoms, 1 k-point, spin-polarised, charged cell) on 4 vCPUs, summing to 6.7 min.", "Our DFT code, HSE06 single point with band energies (12 atoms, 32 k-points, bands at 1 k-point): 16 s on 16 vCPUs (AMD EPYC).", "Our DFT code, r²SCAN single point with band energies (12 atoms, 128 k-points, bands at 4 k-points): 9 s on 4 vCPUs (AMD EPYC).", "Our DFT code, r²SCAN DFPT Γ-point phonons, permittivity and Born charges with their ground state (12 atoms, 75 k-points, further k-points of its own for the field's response): 15 s on 16 vCPUs (AMD EPYC).", "pydefect, finite-size charge corrections, 24 runs: 2 to 3 s each on 4 vCPUs, summing to 50 s.", "Its runs, timed or not, include those on the perfect crystal, and any on an element, but not those behind its hull of competing phases."]}}